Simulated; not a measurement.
{"formula": "Ba4Bi2O", "space_group": "I4mm", "property": "point defect", "of": {"defect": "La on Ba's site", "site": ["Ba", "4b", 0, 0.5, 0.1632]}, "method": {"name": "HSE06 supercell at one k-point, with the atoms held where r²SCAN+rVV10 left them after a search in PBEsol, and corrected for its size", "program": "VASP 6.6.1, with our DFT code for the band gap and the permittivities, and pydefect 0.10.1 for the correction"}, "notes": ["Only the nearest neighbours are listed, so longer bonds may be left out.", "A shallow level's depth isn't the hybrid's own, since the model takes its mass and permittivity from the study in r²SCAN.", "The remaining notes are on the crystal's structure and ground state.", "The ground state's two gaps alone don't show whether spin–orbit coupling has inverted the bands.", "Without spin–orbit coupling, the gap in r²SCAN+rVV10 of a compound of Pb, Bi or Po can be far wider than the real one, as it is in PbTe and Bi₂Te₃.", "With spin–orbit coupling a gap in r²SCAN+rVV10 is usually too narrow, unless the bands are inverted, so it needn't be nearer the real one than the gap without."], "caution": "Some of these results are doubtful; see the notes after them.", "structure": {"cell": {"a": 5.26, "c": 18.766}, "sites": [["Ba", "2a", 0, 0, 0], ["Ba", "2a", 0, 0, 0.3436], ["Ba", "4b", 0, 0.5, 0.1632], ["Bi", "2a", 0, 0, 0.5276], ["Bi", "2a", 0, 0, 0.8023], ["O", "2a", 0, 0, 0.144]], "relaxed_in": "r²SCAN+rVV10", "starting_structure": "a calculated one from the Materials Project"}, "values": {"host_band_gap_eV": 1.07, "stable_charges": [1, 0], "transition_levels": [{"charges": "+1/0", "above_valence_band_eV": 1.07, "below_conduction_band_eV": 0.0, "kind": "shallow donor"}]}, "ground_state": {"method": "r²SCAN+rVV10", "program": "our DFT code", "energy_above_hull_meV_per_atom": 0, "magnetic_order": "none"}, "notes_on_the_results": {"notes": ["Charges from +1 to −1 were calculated, in a supercell of 56 atoms whose images lie 10.5 Å apart. There, at one mean-value k-point, away from Γ, VASP relaxed eleven defect structures with PBEsol, and then, with r²SCAN+rVV10, the best at each charge that the defect held. A relaxation stops, often at its first step in the second functional, once it is predicted to gain under 4 meV more in the first or 8 meV in the second, and that gain is counted. One that runs out of steps may have up to 50 meV left. The size correction (after Kumagai and Oba) uses a static permittivity of 19 to 24 by axis. Of three sites it is on the one that is lowest at a charge of +1, by 0.40 and 1.28 eV in PBEsol. Its other charges were started only there, and on another site its levels may differ.", "VASP then ran HSE06 on two of the defect's structures and on the perfect cell, with the atoms held. Those are the states that were stable in r²SCAN or might become so, with any other spin that lay lowest in PBEsol but that neither of the two could hold, and the hybrid hasn't tested any other charge. The valence-band top is the perfect cell's highest level, moved by r²SCAN's step from its k-point to the true top, and the gap of 1.1 eV is HSE06's by our DFT code. These values leave out spin–orbit coupling, which narrows the ground state's gap by 0.52 eV.", "As the Fermi level rises through the gap, the defect's charge goes from +1 to 0. (+1/0) is shallow: no deeper state of its electron was found, and a hydrogen-like model with a calculated band mass of 0.22 free-electron masses binds it by under 0.01 eV. No negative state was found to be stable in the gap.", "Counting from the valence-band top, the study from r²SCAN+rVV10's energies, in the same gap, has (+1/0) shallow, under 0.01 eV from the conduction-band bottom by a hydrogen-like model.", "At a charge of +1, it has 2 O at 2.33 Å and 4 Bi at 3.55 to 3.65 Å, where Ba had 2 O at 2.65 Å and 4 Bi at 3.66 to 3.71 Å.", "Where La has a partly filled d or f shell, its levels are less sure, since its structures and spins come from semilocal functionals, and a hybrid too can misplace such a shell. At a charge of −1 the extra electrons spread widely from each of the search's usual starting structures that settled in PBEsol, whose conduction band lies too low. So three distorted starting structures were relaxed again at a k-point where that band lies 0.24 eV higher. None gave a settled structure with those electrons localised in the gap. A DX centre isn't ruled out."], "on_the_method": {"known_error": "Twenty donors' levels were 0.13 eV from measured ones on average, but the eight deeper than 0.1 eV were 0.3 off and the worst 1.2."}}, "run_times": {"this_property": ["Our DFT code, r²SCAN single point, 2 runs (7 atoms): 6 s (36 k-points) and 18 s (147 k-points) on 4 vCPUs (Intel Xeon).", "Our DFT code, r²SCAN single point with band energies, 2 runs (7 atoms, 100 k-points): 8 s (bands at 3 k-points) and 15 s (bands at 59 k-points) on 4 vCPUs.", "Our DFT code, HSE06 single point with band energies (7 atoms, 75 k-points, bands at 1 k-point): 65 s on 16 vCPUs (AMD EPYC).", "Our DFT code, r²SCAN single point with band energies (7 atoms, 64 k-points, bands at 4 k-points): 9 s on 4 vCPUs (AMD EPYC).", "Our DFT code, r²SCAN DFPT Γ-point phonons, permittivity and Born charges with their ground state (7 atoms, 100 k-points, 600-point k-mesh for the density and further k-points of its own for the field's response): 52 s on 16 vCPUs (AMD EPYC).", "pydefect, finite-size charge corrections, 14 runs: 2 to 3 s each on 4 vCPUs, summing to 34 s.", "Its runs, timed or not, include those on the perfect crystal, and the semilocal search for the defect's structures."]}}